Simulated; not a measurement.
{"formula": "CoMnB2O5", "space_group": "P-1", "property": "band gap", "method": {"name": "HSE06, without phonons or spin–orbit coupling", "program": "dft", "known_error": "In our tests on 44 magnetic insulators of 3d metals, HSE06 missed the measured gap, mostly an edge of absorption, by 0.7 eV on average, and was usually too wide."}, "notes": ["Whether the gap is direct is judged in the zone of the magnetic cell, which is twice as large as the crystal's primitive cell and folds its bands.", "Excitations within a partly filled d shell can absorb light far below this gap.", "The remaining notes are on the crystal's structure and ground state.", "r²SCAN+U can choose the wrong magnetic order, or give one to a crystal that really has none."], "structure": {"cell": {"a": 3.225, "b": 6.204, "c": 9.374, "alpha": 104.28, "beta": 89.98, "gamma": 91.96}, "sites": [["Co", "2i", 0.2325, 0.3709, 0.0975], ["Mn", "2i", 0.2525, 0.782, 0.6371], ["B", "2i", 0.3192, 0.3195, 0.6534], ["B", "2i", 0.325, 0.8811, 0.1667], ["O", "2i", 0.2065, 0.0909, 0.1772], ["O", "2i", 0.2427, 0.2818, 0.5079], ["O", "2i", 0.2592, 0.6975, 0.0533], ["O", "2i", 0.2743, 0.5213, 0.7504], ["O", "2i", 0.4634, 0.1403, 0.7045]], "relaxed_in": "r²SCAN+U (U = 2.3 eV on Co and 1.7 eV on Mn)", "starting_structure": "a calculated one from the Alexandria database"}, "values": {"band_gap_eV": 4.37, "gap_type": "direct", "least_direct_gap_eV": 4.37, "sizes_of_the_largest_moments_within_atomic_spheres_μB": {"Mn": 4.16, "Co": 2.63}}, "ground_state": {"method": "r²SCAN+U", "program": "dft", "energy_above_hull_meV_per_atom": 15, "band_gap_eV": 3.09, "magnetic_order": "antiferromagnetic"}, "run_times": {"this_property": ["HSE06 single point with band energies (36 atoms, 18 k-points, bands at 7 k-points, spin-polarised): 77 s on 16 vCPUs (AMD EPYC)."]}}